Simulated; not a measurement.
{"property": "energy of a planar fault", "host": "InN", "host_structure": "wurtzite", "fault": "inversion domain boundary of Holt's type on (1 0 -1 0)", "series": ["The inversion domain boundary of Holt's type on (1 0 -1 0) in wurtzite crystals", "Planar faults in wurtzite InN"], "definition": "The energy is the excess over the perfect crystal, for each unit of the fault's area. The two elements change places across the boundary, so that as built like atoms bond, as many of each. As it relaxed, its two sides moved 0.7 Å sideways from the ideal structure's.", "method": "r²SCAN, with plane waves and PAW, in a periodic cell of 80 atoms with no vacuum, and two boundaries in its 62 Å. The learned potential PET-MAD relaxed 4 shaken starts, and 4 in cells doubled in the plane. r²SCAN relaxed the ideal structure, the potential's lowest and a shake of the best, with the atoms and the cell's third vector free. No atom was added or removed. The plane waves faded out smoothly about a cutoff of 510 eV, with Gaussian smearing of 0.01 eV, and energies are taken to zero width. It was relaxed on 8×5×1 k-points, and its energy is on 13×8×1. The DFT code's search for lower electronic states ran on each final structure, and included magnetic ones. HSE06, PBEsol and LDA repeated it as single points on r²SCAN's structures, at 480, 480 and 480 eV. The structures were scaled by 0.998 for PBEsol and 0.988 for LDA, which brings the pure host to that functional's own volume. HSE06 took the coarser mesh, and its energies add r²SCAN's change from that to the finer one. TASK gave band edges alone. There is no spin–orbit coupling, and no vibration or temperature. Neighbours are listed out to 2.64 Å, or to 1.22 times the nearest one's distance if that is more.", "known_errors": "Boundaries of this sort haven't been checked against measurements. Cells half as long again moved 14 faults' energies by 1.2 mJ/m² (0.5%) on average, and at most by 9 (2.5%). A search with about three times the starts changed none of 19 boundaries drawn at random.", "fault_energy_mJ_per_m2": {"r2SCAN": 2302, "HSE06": 2285, "PBEsol": 1952, "LDA": 1998}, "agreement": "The methods agree on the sign. They span 350, or 16% of their mean size.", "band_edges": {"about": "These are one-electron levels of the repeated cell, with no exciton. Each shift is from the perfect crystal's edge, aligned by the atoms' potentials midway between faults, and a narrowing over the gap means that the bands overlap. r²SCAN looked for the edges at the crystal's valleys and along lines of the plane's zone, and the other functionals took its best k-points, which are in the cell's first two reciprocal vectors. A share is a level's within 4 Å of a fault's middle, where 20% of the atoms lie. A level that the fault binds weakly or repels depends on the faults' spacing. A shift away from the gap comes from the repetition, and a lone fault has none. Against 12 measured falls of an exciton's energy at stacking faults, HSE06's narrowing had a median error of 23% (0.03 eV). It was within 15% for six of seven faults in 4H-SiC and 78% too large for the (4,1) fault, and 31 to 52% too small in GaN, ZnO and GaAs. Other boundaries' levels weren't checked. Cells half as long again moved five narrowings by 0.02 eV (14%) on average, and more than doubled 3C-SiC's, which is polar.", "HSE06": {"perfect_gap_eV": 0.676, "narrowing_eV": 0.676, "last_filled_level": {"shift_eV": 0.826, "share_near_a_fault": 0.96, "k_in_the_plane": [0.0, 0.0]}, "first_empty_level": {"shift_eV": 0.15, "share_near_a_fault": 0.96, "k_in_the_plane": [0.0, 0.0]}}, "r2SCAN": {"perfect_gap_eV": 0.08, "narrowing_eV": 0.131, "last_filled_level": {"shift_eV": 0.741, "share_near_a_fault": 0.96, "k_in_the_plane": [0.0, 0.083]}, "first_empty_level": {"shift_eV": 0.61, "share_near_a_fault": 0.33, "k_in_the_plane": [0.0, 0.0]}}, "TASK": {"perfect_gap_eV": 0.597, "narrowing_eV": 0.597, "last_filled_level": {"shift_eV": 0.9, "share_near_a_fault": 0.96, "k_in_the_plane": [0.0, 0.0]}, "first_empty_level": {"shift_eV": 0.303, "share_near_a_fault": 0.96, "k_in_the_plane": [0.0, 0.0]}}, "agreement_on_the_narrowing": "The methods agree on the sign. They span 0.545, or 116% of their mean size."}, "at_the_fault_r2SCAN": {"energy_for_each_cell_of_the_plane_meV": 2916.5, "area_of_that_cell_ang2": 20.3, "on_the_coarser_mesh_mJ_per_m2": 2295, "expansion_along_the_normal_ang": 0.072, "nearest_inequivalent_atoms": [{"element": "N", "height_ang": -5.23, "neighbours_ang": "1 In at 2.142, 2 In at 2.151, 1 In at 2.164", "bader_charge_e": -1.55}, {"element": "In", "height_ang": -5.08, "neighbours_ang": "1 N at 2.164, 1 N at 2.177, 2 N at 2.192", "bader_charge_e": 1.54}, {"element": "In", "height_ang": -4.23, "neighbours_ang": "1 N at 2.112, 2 N at 2.151, 1 N at 2.179", "bader_charge_e": 1.55}, {"element": "N", "height_ang": -4.0, "neighbours_ang": "1 In at 2.179, 3 In at 2.192", "bader_charge_e": -1.54}, {"element": "N", "height_ang": -2.25, "neighbours_ang": "1 In at 2.112, 3 In at 2.164", "bader_charge_e": -1.54}, {"element": "In", "height_ang": -1.91, "neighbours_ang": "1 N at 2.167, 1 N at 2.193, 2 N at 2.259", "bader_charge_e": 1.5}, {"element": "In", "height_ang": -1.18, "neighbours_ang": "2 N at 2.163, 1 N at 2.215", "bader_charge_e": 1.05}, {"element": "N", "height_ang": -0.75, "neighbours_ang": "1 N at 1.516, 1 In at 2.215, 2 In at 2.259", "bader_charge_e": -1.0}]}, "starts_on_the_coarser_mesh_r2SCAN": [{"start": "the ideal structure", "atoms": 80, "energy_mJ_per_m2": 2295, "sideways_move_from_the_ideal_ang": 0.74, "ended": "as the one given"}, {"start": "the potential's lowest", "atoms": 80, "energy_mJ_per_m2": 2295, "sideways_move_from_the_ideal_ang": 0.74}, {"start": "a shake of the best", "atoms": 80, "energy_mJ_per_m2": 2295, "sideways_move_from_the_ideal_ang": 0.74}], "perfect_crystal_r2SCAN": {"space_group": "P6_3mc (186)", "unstrained_cell_to_which_the_indices_refer": {"a_ang": 3.548, "b_ang": 3.548, "c_ang": 5.722, "alpha": 90.0, "beta": 90.0, "gamma": 120.0}, "bulk_modulus_at_fixed_shape_and_sites_GPa": 140, "unstrained_gap_eV": 0.08, "atoms": [{"element": "In", "neighbours_ang": "3 N at 2.161, 1 N at 2.171", "bader_charge_e": 1.55}, {"element": "N", "neighbours_ang": "3 In at 2.161, 1 In at 2.171", "bader_charge_e": -1.55}]}, "structure_r2SCAN": {"space_group": "Pbam (55)", "cell_ang": [[3.548, 0.0, 0.0], [0.0, 5.722, 0.0], [0.0, 0.0, 61.59]], "atoms_ang": ["In 0.000 -0.364 0.963", "N 0.000 3.187 0.941", "In 1.774 2.496 1.964", "N 1.774 0.325 1.991", "In 1.774 -0.364 4.041", "N 1.774 3.188 4.009", "In 0.000 2.496 5.026", "N 0.000 0.324 5.077", "In 0.000 -0.365 7.132", "N 0.000 3.190 7.065", "In 1.774 2.495 8.072", "N 1.774 0.323 8.183", "In 1.774 -0.367 10.248", "N 1.774 3.196 10.097", "In 0.000 2.496 11.091", "N 0.000 0.330 11.330", "In 0.000 -0.356 13.413", "N 0.000 3.226 13.072", "In 1.774 2.603 14.142", "N 1.774 0.430 14.571", "N 1.774 0.274 16.079", "In 1.774 3.822 16.509", "N 0.000 3.199 17.578", "In 0.000 1.059 17.237", "N 0.000 0.374 19.321", "In 0.000 3.930 19.559", "N 1.774 3.230 20.554", "In 1.774 1.071 20.403", "N 1.774 0.381 22.468", "In 1.774 3.931 22.579", "N 0.000 3.236 23.586", "In 0.000 1.069 23.518", "N 0.000 0.380 25.574", "In 0.000 3.930 25.625", "N 1.774 3.238 26.642", "In 1.774 1.068 26.609", "N 1.774 0.378 28.660", "In 1.774 3.929 28.687", "N 0.000 3.239 29.710", "In 0.000 1.068 29.688", "N 0.000 0.378 31.736", "In 0.000 3.929 31.758", "N 1.774 3.240 32.786", "In 1.774 1.068 32.759", "N 1.774 0.377 34.804", "In 1.774 3.929 34.836", "N 0.000 3.241 35.872", "In 0.000 1.069 35.821", "N 0.000 0.375 37.860", "In 0.000 3.930 37.927", "N 1.774 3.242 38.978", "In 1.774 1.070 38.867", "N 1.774 0.369 40.892", "In 1.774 3.932 41.043", "N 0.000 3.235 42.125", "In 0.000 1.069 41.886", "N 0.000 0.338 43.868", "In 0.000 3.920 44.208", "N 1.774 3.135 45.366", "In 1.774 0.961 44.937", "In 1.774 -0.258 47.304", "N 1.774 3.291 46.874", "In 0.000 2.505 48.032", "N 0.000 0.365 48.373", "In 0.000 -0.365 50.354", "N 0.000 3.191 50.116", "In 1.774 2.494 51.198", "N 1.774 0.335 51.349", "In 1.774 -0.366 53.374", "N 1.774 3.184 53.263", "In 0.000 2.496 54.313", "N 0.000 0.329 54.381", "In 0.000 -0.365 56.420", "N 0.000 3.185 56.369", "In 1.774 2.497 57.404", "N 1.774 0.327 57.437", "In 1.774 -0.365 59.482", "N 1.774 3.186 59.455", "In 0.000 2.497 60.483", "N 0.000 0.326 60.505"]}, "notes_on_the_results": {"doubts": ["In HSE06 the DFT code warned of excitonic_instability. That is a numerical caution on a cell with little or no gap, and not a finding."]}, "run_times": ["r²SCAN relaxation of the perfect crystal, in the DFT code (4 atoms): 14 s on 8 vCPUs (AMD EPYC).", "a search of a boundary's structures on the learned potential PET-MAD (80 atoms): 51 s on 16 vCPUs (AMD EPYC).", "r²SCAN relaxation of a fault, with single points of it and of the perfect crystal, in the DFT code, in which at least one calculation stopped for want of memory (80 atoms): 4,604 s on 16 vCPUs (Intel Xeon).", "HSE06 single points on r²SCAN's structures, in the DFT code (80 atoms): 3,357 s on 32 vCPUs (Intel Xeon).", "PBEsol search for the perfect crystal's volume, in the DFT code (4 atoms): 5 s on 8 vCPUs (AMD EPYC).", "PBEsol single points on r²SCAN's structures, in the DFT code (80 atoms): 115 s on 32 vCPUs (Intel Xeon).", "PBEsol single points on r²SCAN's structures, in the DFT code (80 atoms): 250 s on 16 vCPUs (AMD EPYC).", "LDA search for the perfect crystal's volume, in the DFT code (4 atoms): 6 s on 8 vCPUs (AMD EPYC).", "LDA single points on r²SCAN's structures, in the DFT code (80 atoms): 235 s on 32 vCPUs (Intel Xeon).", "LDA single points on r²SCAN's structures, in the DFT code (80 atoms): 513 s on 16 vCPUs (AMD EPYC 9755).", "TASK single points on r²SCAN's structures, in the DFT code, 2 runs (80 atoms): 263 to 1,882 s each on 16 vCPUs (AMD EPYC 9755, Intel Xeon 6975P-C)."]}